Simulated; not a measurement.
{"formula": "Tl4SClF", "space_group": "P2_1/m", "property": "Bader charges", "method": {"name": "r²SCAN+rVV10, with Bader's analysis of the density", "program": "our DFT code", "known_error": "In our tests on over 100 crystals, our DFT code's and VASP's mean charges of an element differed by 0.01 e in the median, and by about 0.3 e at most, in perchlorates, where our DFT code's match a calculation with all the electrons."}, "notes": ["A Bader charge is not an oxidation state: in a salt it's usually smaller, and in an alloy it also counts how the atoms share the space.", "Our own script averages the atoms' charges, and gives any maximum of the density on a bond between two like atoms of a non-metal or metalloid to those atoms.", "The values leave out spin–orbit coupling.", "The remaining notes are on the crystal's structure and ground state.", "Without spin–orbit coupling, the gap in r²SCAN+rVV10 of a halide of Tl or Pb is typically about 10% too narrow.", "With spin–orbit coupling a gap in r²SCAN+rVV10 is usually too narrow, so it needn't be nearer the real one than the gap without."], "values": {"mean_charges_e": {"Tl": 0.64, "S": -1.02, "Cl": -0.74, "F": -0.79}, "mean_basin_volumes_Å3": {"Tl": 30.0, "S": 29.5, "Cl": 30.5, "F": 14.5}}, "structure": {"cell": {"a": 6.988, "b": 6.891, "c": 8.515, "beta": 108.45}, "sites": [["Tl", "2e", 0.0627, 0.25, 0.398], ["Tl", "2e", 0.0872, 0.25, 0.8834], ["Tl", "4f", 0.4525, 0.0131, 0.2622], ["S", "2e", 0.7747, 0.25, 0.5669], ["Cl", "2e", 0.718, 0.25, 0.0536], ["F", "2e", 0.296, 0.25, 0.6961]], "relaxed_in": "r²SCAN+rVV10", "starting_structure": "a calculated one from the Alexandria database"}, "ground_state": {"method": "r²SCAN+rVV10", "program": "our DFT code", "energy_above_hull_meV_per_atom": 69, "magnetic_order": "none"}, "run_times": {"this_property": ["Our DFT code, r²SCAN+rVV10 single point with Bader charges (14 atoms, 96 k-points): 16 s on 16 vCPUs (Intel Xeon)."]}}